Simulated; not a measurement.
{"formula": "Ti6WAl5", "space_group": "Cmmm", "property": "electric field gradients and quadrupole couplings", "method": {"name": "r²SCAN", "program": "dft", "known_error": "In our tests on 74 crystals, 83 quadrupole couplings of various elements lay typically 10% from the measured ones, and within 25% four times in five, though small ones can be far off."}, "notes": ["The gradients are for atoms at rest. Vzz is the tensor's principal value of largest size. A coupling is the size of eQVzz/h, for the isotope's tabulated quadrupole moment Q (Stone, IAEA, INDC(NDS)-0833, 2021). A site's number counts its element's sites in the structure's order.", "Spin–orbit coupling is left out, which can move the gradients at and beside W. In our tests it moved some heavy elements' by next to nothing, and Bi's in Bi₂Se₃ by over half.", "We haven't compared a gradient at W with measurement, so the known error doesn't cover it."], "caution": "Some of these results are doubtful; see the notes after them.", "values": {"sites": {"Ti1": {"Vzz_1e21_V_per_m2": -3.33, "asymmetry": 0.6, "isotope": "49Ti", "quadrupole_coupling_size_MHz": 19.9, "highest_NQR_line_MHz": 4.1}, "Ti2": {"Vzz_1e21_V_per_m2": 2.85, "asymmetry": 0.79, "isotope": "49Ti", "quadrupole_coupling_size_MHz": 17.0, "highest_NQR_line_MHz": 3.4}, "W": {"Vzz_1e21_V_per_m2": 20.1, "asymmetry": 0.62}, "Al1": {"Vzz_1e21_V_per_m2": -0.77, "asymmetry": 0.64, "Vzz_axis": "along c", "isotope": "27Al", "quadrupole_coupling_size_MHz": 2.74, "highest_NQR_line_MHz": 0.769}, "Al2": {"Vzz_1e21_V_per_m2": -0.56, "asymmetry": 0.31, "Vzz_axis": "along c", "isotope": "27Al", "quadrupole_coupling_size_MHz": 2.0, "highest_NQR_line_MHz": 0.589}, "Al3": {"Vzz_1e21_V_per_m2": -1.35, "asymmetry": 0.29, "Vzz_axis": "along c", "isotope": "27Al", "quadrupole_coupling_size_MHz": 4.79, "highest_NQR_line_MHz": 1.41}}}, "structure": {"cell": {"a": 4.128, "b": 12.549, "c": 7.441}, "sites": [["Ti", "4k", 0, 0, 0.24], ["Ti", "8n", 0, 0.3333, 0.245], ["W", "2b", 0.5, 0, 0], ["Al", "2c", 0.5, 0, 0.5], ["Al", "4i", 0, 0.1633, 0], ["Al", "4j", 0, 0.1671, 0.5]], "relaxed_in": "r²SCAN", "starting_structure": "a calculated one from the Alexandria database"}, "ground_state": {"method": "r²SCAN", "program": "dft", "energy_above_hull_meV_per_atom": 40, "magnetic_order": "none"}, "notes_on_the_results": {"notes": ["By Löwdin's projections, Al1's p orbital along the axis of Vzz holds 0.93 electrons, and the two across it 0.81 each on average; Al2's p orbital along the axis of Vzz holds 0.90 electrons, and the two across it 0.85 each on average; Al3's p orbital along the axis of Vzz holds 0.93 electrons, and the two across it 0.82 each on average. These counts move charge from anions to cations, so they compare only between sites with like neighbours, and to about 0.03 electron. In our tests an imbalance of under 0.2 electron followed the gradient poorly.", "At Ti1, Ti2 and W, a coarser mesh of k-points may change the gradient by up to a quarter, or by 0.04 × 10²¹ V/m² where it is small."]}, "run_times": {"this_property": ["r²SCAN single point with electric field gradients, 2 runs (12 atoms): 9 s (480 k-points) and 15 s (1,120 k-points) on 16 vCPUs (AMD EPYC).", "r²SCAN single point (12 atoms, 480 k-points): 10 s on 16 vCPUs (AMD EPYC).", "Together these used 9.1 vCPU-minutes."]}}